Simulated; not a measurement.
{"formula": "La3MgRh8", "space_group": "R3m", "property": "Bader charges", "method": {"name": "r²SCAN, with Bader's analysis of the density", "program": "our DFT code", "known_error": "In our tests on over 100 crystals, our DFT code's and VASP's mean charges of an element differed by 0.01 e in the median, and by about 0.3 e at most, in perchlorates, where our DFT code's match a calculation with all the electrons."}, "notes": ["Sites are numbered by element in the order of the structure's list, and are given only where an element's atoms differ by 0.05 e or more.", "A Bader charge is not an oxidation state: in a salt it's usually smaller, and in an alloy it also counts how the atoms share the space.", "Our own script averages the atoms' charges, and gives any maximum of the density on a bond between two like atoms of a non-metal or metalloid to those atoms.", "Electrons between the atoms, as in an electride, count as an atom's unless the density has a maximum there."], "structure": {"cell": {"a": 5.356, "c": 26.286}, "sites": [["La", "3a", 0, 0, 0], ["La", "3a", 0, 0, 0.127], ["La", "3a", 0, 0, 0.5066], ["Mg", "3a", 0, 0, 0.6301], ["Rh", "3a", 0, 0, 0.3152], ["Rh", "3a", 0, 0, 0.8153], ["Rh", "9b", 0.1673, 0.8327, 0.3969], ["Rh", "9b", 0.1669, 0.8331, 0.9006]], "relaxed_in": "r²SCAN", "starting_structure": "a calculated one from the Alexandria database"}, "values": {"mean_charges_e": {"La": 1.39, "Mg": 1.58, "Rh": -0.72}, "charges_of_unlike_sites_e": {"Rh1": -0.75, "Rh2": -0.68, "Rh3": -0.7, "Rh4": -0.73}, "mean_basin_volumes_Å3": {"La": 19.5, "Mg": 6.6, "Rh": 19.1}}, "ground_state": {"method": "r²SCAN", "program": "our DFT code", "energy_above_hull_meV_per_atom": 32, "magnetic_order": "none"}, "run_times": {"this_property": ["Our DFT code, r²SCAN single point with Bader charges (12 atoms, 500 k-points): 44 s on 4 vCPUs (AMD EPYC)."]}}